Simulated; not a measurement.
{"material": "amorphous Si₇₀Ca₂₄B₆ oxynitride with 68% N", "nominal_atomic_percent": {"B": 2.62, "Ca": 10.48, "N": 38.32, "O": 18.03, "Si": 30.55}, "how_its_cells_were_made": "The learned potential PET-MAD-S 1.6 cooled 6 melts of about 101 atoms (starting temperature 3900 to 4400 K) at 110 to 120 K/ps, with its pressure corrected to DFT's, to 45% of their starting temperature, and then to 300 K in a few ps. VASP, in r²SCAN+rVV10 without spin, then relaxed each glass's atoms and volume at 0 K. Springs kept the hot anions from pairing. So fast a quench leaves more disorder than a real glass has, and the composition may really crystallise or unmix.", "cell": "Number 3 of 6. One cell's values scatter about the glass's.", "atoms_in_the_cell": {"B": 2, "Ca": 11, "N": 38, "O": 17, "Si": 30}, "structure": {"method": "A learned potential's quench, last relaxed in r²SCAN+rVV10 by our DFT code.", "cubic_cell_side_angstrom": 10.549, "positions_angstrom": {"B": [[5.57, 4.89, 3.25], [4.81, 7.25, 2.92]], "Ca": [[6.89, 1.82, 3.14], [7.93, 7.47, 1.79], [7.57, 1.65, 7.66], [5.95, 8.61, 5.06], [4.3, 2.24, 0.8], [8.59, 6.68, 6.27], [1.9, 10.32, 9.17], [2.87, 5.69, 1.65], [2.98, 3.97, 4.24], [0.85, 6.53, 8.51], [0.08, 4.14, 5.36]], "N": [[9.84, 7.56, 10.45], [10.47, 8.2, 6.96], [2.76, 8.07, 7.95], [4.02, 9.78, 6.12], [2.23, 7.9, 5.09], [8.99, 3.51, 1.52], [4.95, 7.82, 9.93], [0.68, 3.07, 8.22], [4.57, 5.92, 3.33], [1.03, 3.78, 0.58], [7.63, 7.38, 8.55], [8.65, 10.11, 7.65], [1.06, 2.09, 5.35], [6.84, 5.1, 2.44], [2.3, 10.37, 3.91], [3.37, 3.41, 9.1], [5.26, 1.53, 7.66], [9.66, 5.77, 2.04], [6.88, 2.5, 5.55], [2.74, 6.0, 9.81], [5.24, 5.53, 8.47], [7.21, 5.89, 10.48], [8.8, 2.41, 9.47], [6.03, 8.04, 2.68], [10.21, 10.23, 5.05], [6.58, 2.8, 0.75], [1.98, 1.55, 0.06], [5.21, 0.01, 3.65], [8.83, 3.95, 7.05], [9.7, 5.07, 9.58], [4.38, 3.9, 6.45], [3.71, 8.28, 2.72], [8.63, 4.46, 4.4], [5.27, 3.57, 3.71], [0.32, 1.26, 2.62], [10.16, 7.34, 4.4], [1.08, 7.86, 2.3], [4.73, 4.73, 0.57]], "O": [[8.04, 8.55, 5.03], [0.57, 0.38, 7.45], [4.58, 6.93, 6.21], [1.3, 5.33, 3.5], [6.9, 9.7, 9.79], [2.7, 1.6, 7.49], [6.65, 5.31, 6.08], [0.87, 5.87, 6.38], [0.15, 9.94, 0.67], [2.05, 8.43, 10.4], [6.14, 9.38, 7.4], [8.46, 0.9, 1.27], [9.17, 9.46, 2.72], [4.28, 10.18, 9.06], [4.0, 1.79, 5.12], [5.0, 10.17, 0.98], [2.67, 2.72, 2.43]], "Si": [[3.23, 7.55, 9.47], [9.81, 0.17, 1.8], [10.05, 9.82, 6.81], [4.0, 2.63, 7.69], [1.43, 2.24, 1.54], [5.32, 9.46, 10.11], [6.37, 4.53, 0.85], [9.4, 8.94, 4.29], [5.02, 9.39, 2.46], [0.28, 6.51, 3.06], [7.53, 9.14, 8.33], [9.54, 3.6, 8.56], [3.35, 8.14, 6.41], [7.73, 3.95, 5.74], [1.73, 2.98, 9.67], [0.84, 0.77, 4.27], [5.15, 5.44, 6.78], [4.87, 10.47, 7.5], [0.75, 7.36, 5.75], [5.26, 2.89, 5.24], [1.16, 1.85, 7.02], [6.16, 6.68, 9.35], [4.02, 4.91, 9.61], [0.58, 8.34, 0.68], [8.46, 4.64, 2.76], [8.71, 6.51, 9.76], [2.26, 8.64, 3.5], [3.84, 0.24, 4.64], [10.08, 4.57, 0.73], [8.19, 2.38, 0.46]]}}, "density": {"method": "The volume that VASP's r²SCAN+rVV10 gave after the learned potential's quench.", "known_error": "It was 4% from the measured density (root mean square) in 45 oxide glasses and dense films.", "g_per_cm3": 2.98}, "thermal_conductivity": {"method": "Calculated by the harmonic theory of Allen and Feldman, in r²SCAN+rVV10 without spin, by our plane-wave PAW DFT code. That relaxed the cell's atoms again at its volume, to 0.003 eV/Å, and found its force constants by perturbation theory, at 500 eV and Γ. They were interpolated to 4×4×4 wavevectors, with the long-ranged forces of the Born charges. A mode's diffusivity sums its couplings to the others by the heat flux, and we gave that sum's delta function a Gaussian's standard deviation of 1.6 meV, which is four spacings of the lower half of the modes. The modes have Bose–Einstein statistics, and the structure is frozen at every temperature. Anharmonicity, the long free paths of sound waves, any electrons' heat and a film's interfaces are left out.", "known_error": "It usually reads low, and it failed its check on films. For about 55 bulk oxide glasses at room temperature, it gave a median 0.8 of the measured value, and 0.65 to 1.1 for eight in ten. About a quarter of those were measured as diffusivities, which we multiplied by our own heat capacities. For 19 oxide and nitride films the median was 0.8 too, but that range was 0.5 to 1.6, and it predicted the changes between one laboratory's films no better than assuming none. In–Zn and In–Ga–Zn oxides read 0.45 to 0.75, and no oxide of Hf or Zr could be checked. Other temperatures are nearly unchecked, and the cold values can be much lower still, as Si₃N₄'s was at 100 K.", "at_300_k_w_per_m_k": 1.09, "along_x_y_and_z_at_300_k_w_per_m_k": [1.13, 1.0, 1.14], "by_temperature_w_per_m_k": {"100 K": 0.437, "150 K": 0.679, "200 K": 0.86, "250 K": 0.993, "300 K": 1.09, "400 K": 1.22, "500 K": 1.3, "600 K": 1.35}}, "dielectric_response": {"method": "Perturbation theory in r²SCAN+rVV10 by our DFT code, on a shifted 2×2×2 mesh, with the ions' part from the harmonic modes at Γ. One soft mode can dominate that part in a cell.", "known_error": "These weren't themselves checked against measurements. In 356 oxide cells both constants were a median 2% above those of a method in VASP, whose static constant erred by about 25% against measured oxides. That one was 1.6 to 1.8 times too high for five of nine films with much La or Zr, and only 0.4 to 0.6 of the four highest measured constants, those of Nb₂O₅, SrTa₂O₆, LaLuO₃ and a bismuth borate.", "electronic_dielectric_constant": 3.68, "static_dielectric_constant": 9.33, "mean_born_charges_e": {"B": 1.93, "Ca": 2.38, "N": -2.38, "O": -2.05, "Si": 3.18}}, "run_times": ["r²SCAN+rVV10 relaxation, perturbation theory with a field and Allen–Feldman sums in our DFT code (98 atoms): 470 s on 16 vCPUs (AMD EPYC)."]}